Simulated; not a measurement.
{"formula": "SrSnF6", "space_group": "Fm-3m", "property": "Seebeck coefficient against doping and temperature", "of": {"carriers": "electrons"}, "method": {"name": "Boltzmann equation at a constant relaxation time, on HSE06's bands with spin–orbit coupling, as our own script fitted them to its levels and r²SCAN's", "program": "The DFT code and BoltzTraP2 26.3.1", "known_error": "In our only tests with gaps over 1 eV in r²SCAN, on three oxides and TiCoSb, whose gaps reach 2.2 eV, it fell short of all 14 measured coefficients, typically by a third."}, "notes": ["BoltzTraP2 interpolated the bands from 35 k-points that symmetry leaves distinct, and misses further points near the edges by about 1 meV.", "Each mass is that of one parabolic band with as many electrons and the same conductivity or Seebeck coefficient.", "While one sign of carrier conducts, the coefficient depends on how the relaxation time changes with energy, and not on its length. The second set of values has scattering in proportion to the density of states, which in doped crystals missed measurements by more, nearly always falling short, and sometimes had the wrong sign.", "The highest power factor is sought among the dopings of 10¹⁷ to 10²¹ per cm³ that give the coefficient the carriers' own sign, and leave the Fermi level within 0.5 eV of the gap.", "Doping only moves the Fermi level in the static crystal's bands, which is crude at 10²¹ per cm³. Phonon drag and polarons are left out, and whether the crystal can be so doped or so heated isn't calculated.", "The remaining notes are on the crystal's structure and ground state.", "The gap of a halide in r²SCAN is typically 25 to 35% too narrow, by our tests."], "caution": "The crystal's structure or ground state is in some doubt; see the notes after the results.", "values": {"net_doping_per_cm3": [1e+18, 1e+19, 1e+20, 1e+21], "seebeck_coefficient_microvolt_per_K": {"300 K": [-443, -250, -90, -21], "600 K": [-534, -337, -155, -42], "900 K": [-587, -390, -201, -62]}, "seebeck_coefficient_with_scattering_by_density_of_states_microvolt_per_K": {"300 K": [-393, -204, -60, -5], "600 K": [-484, -288, -113, -10], "900 K": [-534, -337, -152, -17]}, "conductivity_over_relaxation_time_1e18_per_ohm_m_s": {"300 K": [0.041, 0.41, 3.9, 31], "600 K": [0.039, 0.39, 3.8, 30], "900 K": [0.038, 0.38, 3.7, 29]}, "fermi_level_above_the_conduction_band_bottom_eV": {"300 K": [-0.07, 0.0, 0.11, 0.47], "600 K": [-0.19, -0.07, 0.09, 0.46], "900 K": [-0.34, -0.15, 0.05, 0.45]}, "conductivity_mass_in_electron_masses": {"300 K": [0.69, 0.7, 0.72, 0.91], "600 K": [0.72, 0.72, 0.74, 0.93], "900 K": [0.75, 0.75, 0.77, 0.97]}, "seebeck_mass_in_electron_masses": {"300 K": [0.68, 0.68, 0.68, 0.71], "600 K": [0.68, 0.68, 0.69, 0.71], "900 K": [0.69, 0.69, 0.69, 0.71]}, "highest_power_factor_over_relaxation_time_1e10_W_per_m_K2_s": {"300 K": 3.4, "600 K": 9.2, "900 K": 16}, "doping_at_that_power_factor_per_cm3": {"300 K": 5e+19, "600 K": 1e+20, "900 K": 2e+20}, "seebeck_coefficient_at_that_power_factor_microvolt_per_K": {"300 K": -130, "600 K": -137, "900 K": -142}, "gap_of_these_bands_eV": 8.09}, "structure": {"cell": {"a": 8.756}, "sites": [["Sr", "4a", 0, 0, 0], ["Sn", "4b", 0.5, 0.5, 0.5], ["F", "24e", 0.275, 0, 0]], "relaxed_in": "r²SCAN", "starting_structure": "a calculated one, made by putting other elements into a structure from the Materials Project or the Crystallography Open Database and relaxing it with the learned potential PET-OMat"}, "ground_state": {"method": "r²SCAN", "program": "dft", "energy_above_hull_meV_per_atom": 16, "magnetic_order": "none"}, "notes_on_the_results": {"notes": ["The bands are r²SCAN's, corrected by a fit to HSE06's own levels at 35 k-points. Near the edges the fit misses a point that is left out of it by about 3 meV, on average.", "The bands have a gap of 8.09 eV, against a gap of 6.70 eV in r²SCAN with spin–orbit coupling.", "Within 0.3 eV of their bottom, the conduction bands have minima at Γ (one valley).", "The remaining notes are on the crystal's structure and ground state.", "The crystal lies 16 meV per atom above another structure of this formula, one from our own calculations in space group P4_2/m."]}, "run_times": {"this_property": ["r²SCAN+SOC single point with band energies, 3 runs (8 atoms, 4×4×4 k-mesh): from 7 s (bands at 4 k-points) to 13 s (bands at 16 k-points) on 4 vCPUs (AMD EPYC), summing to 32 s.", "r²SCAN+SOC single point with band energies (8 atoms, 4×4×4 k-mesh, bands at 45 k-points): 9 s on 16 vCPUs (AMD EPYC).", "Gaussian-process model of a hybrid's correction to the bands, 3 runs: 1 to 2 s each on 4 vCPUs, summing to 5 s.", "HSE06+SOC single point with band energies, 2 runs (8 atoms, 3×3×3 k-mesh, light settings): 18 s (bands at 3 k-points) and 58 s (bands at 28 k-points) on 16 vCPUs (AMD EPYC).", "BoltzTraP2, band interpolation and Boltzmann transport (8 atoms, 15 bands, 35 irreducible k-points): 9 s on 4 vCPUs (Intel Xeon).", "BoltzTraP2, band interpolation and search for valleys (8 atoms, 15 bands, 35 irreducible k-points): 3 s on 4 vCPUs (Intel Xeon).", "Together these used 26 vCPU-minutes."]}}